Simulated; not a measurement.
{"material": "amorphous Si₆₄Mg₃₆ oxynitride with 63% N", "nominal_atomic_percent": {"Mg": 16.02, "N": 34.96, "O": 20.53, "Si": 28.48}, "how_its_cells_were_made": "The learned potential PET-MAD-S 1.6 cooled 6 melts of about 100 atoms (starting temperature 3700 to 4200 K) at 81 to 92 K/ps, with its pressure corrected to DFT's, to 45% of their starting temperature, and then to 300 K in a few ps. VASP, in r²SCAN+rVV10 without spin, then relaxed each glass's atoms and volume at 0 K. Springs kept the hot anions from pairing. So fast a quench leaves more disorder than a real glass has, and the composition may really crystallise or unmix.", "cell": "Number 5 of 6. One cell's values scatter about the glass's.", "atoms_in_the_cell": {"Mg": 17, "N": 36, "O": 21, "Si": 29}, "structure": {"method": "A learned potential's quench, last relaxed in r²SCAN+rVV10 by our DFT code.", "cubic_cell_side_angstrom": 10.595, "positions_angstrom": {"Mg": [[8.55, 3.5, 4.73], [2.96, 5.97, 5.98], [3.62, 0.67, 5.59], [6.5, 4.29, 2.21], [2.13, 5.55, 8.99], [7.94, 7.74, 8.41], [1.97, 1.11, 0.85], [0.65, 8.03, 10.5], [4.29, 1.79, 2.6], [1.42, 10.44, 8.74], [0.68, 2.54, 6.91], [6.55, 5.42, 6.06], [6.7, 1.64, 0.07], [0.26, 7.13, 4.23], [4.96, 3.68, 7.77], [8.15, 7.3, 1.21], [6.33, 1.58, 6.29]], "N": [[7.56, 8.48, 5.14], [8.59, 4.13, 8.84], [2.34, 8.24, 6.41], [6.39, 3.78, 10.53], [1.12, 8.22, 8.52], [9.66, 6.49, 7.7], [3.59, 6.74, 8.19], [0.32, 5.72, 10.17], [9.72, 3.72, 6.45], [7.68, 2.61, 2.64], [8.12, 6.31, 10.06], [3.66, 9.58, 8.69], [6.95, 3.49, 6.32], [9.38, 9.07, 0.83], [0.86, 6.08, 5.95], [4.47, 3.93, 1.84], [5.08, 6.1, 10.47], [6.68, 6.36, 3.21], [4.9, 9.64, 5.93], [9.17, 7.65, 3.06], [0.39, 10.13, 3.12], [10.05, 2.28, 3.77], [4.04, 6.83, 2.3], [1.51, 7.87, 2.8], [3.22, 10.29, 2.0], [3.67, 4.0, 9.56], [1.79, 5.13, 1.81], [2.71, 1.38, 9.36], [8.53, 9.53, 7.61], [6.2, 5.47, 8.12], [5.14, 8.78, 0.57], [8.62, 5.76, 5.09], [5.6, 0.42, 9.5], [6.71, 0.56, 4.61], [4.42, 7.07, 4.99], [5.93, 0.64, 1.9]], "O": [[2.21, 2.13, 5.77], [8.61, 10.55, 2.98], [2.78, 4.28, 4.08], [8.69, 0.53, 9.77], [3.89, 4.26, 6.29], [5.52, 8.9, 3.28], [9.84, 4.03, 1.57], [1.23, 3.14, 0.07], [10.58, 0.88, 7.9], [2.63, 7.33, 0.39], [10.24, 8.35, 5.82], [0.75, 10.38, 10.54], [9.81, 1.43, 1.18], [5.94, 8.09, 8.79], [2.42, 2.39, 2.28], [9.49, 0.12, 5.4], [4.56, 1.61, 7.33], [4.39, 2.19, 4.53], [1.54, 3.75, 8.17], [8.09, 1.66, 7.58], [2.84, 9.68, 4.44]], "Si": [[0.59, 7.53, 6.97], [5.17, 7.12, 3.5], [4.14, 0.75, 8.68], [4.32, 7.3, 0.71], [8.32, 3.31, 7.34], [6.2, 9.58, 4.88], [3.68, 8.57, 5.44], [9.5, 5.61, 9.19], [0.58, 4.51, 0.74], [4.88, 9.86, 1.91], [4.77, 4.36, 0.19], [9.99, 0.65, 3.96], [7.14, 1.0, 3.06], [9.78, 0.05, 0.29], [3.3, 3.2, 5.21], [7.19, 4.91, 9.5], [9.61, 9.18, 2.5], [2.32, 3.01, 9.37], [2.36, 6.73, 1.99], [2.86, 3.94, 2.47], [8.89, 9.29, 6.0], [9.03, 0.45, 8.14], [9.87, 5.42, 6.29], [5.2, 9.39, 9.54], [9.39, 2.6, 2.26], [5.14, 6.57, 8.79], [2.04, 9.5, 3.02], [8.01, 7.05, 4.16], [2.8, 8.23, 8.04]]}}, "density": {"method": "The volume that VASP's r²SCAN+rVV10 gave after the learned potential's quench.", "known_error": "It was 4% from the measured density (root mean square) in 45 oxide glasses and dense films.", "g_per_cm3": 2.89}, "thermal_conductivity": {"method": "Calculated by the harmonic theory of Allen and Feldman, in r²SCAN+rVV10 without spin, by our plane-wave PAW DFT code. That relaxed the cell's atoms again at its volume, to 0.003 eV/Å, and found its force constants by perturbation theory, at 500 eV and Γ. They were interpolated to 4×4×4 wavevectors, with the long-ranged forces of the Born charges. A mode's diffusivity sums its couplings to the others by the heat flux, and we gave that sum's delta function a Gaussian's standard deviation of 1.5 meV, which is four spacings of the lower half of the modes. The modes have Bose–Einstein statistics, and the structure is frozen at every temperature. Anharmonicity, the long free paths of sound waves, any electrons' heat and a film's interfaces are left out.", "known_error": "It usually reads low, and it failed its check on films. For about 55 bulk oxide glasses at room temperature, it gave a median 0.8 of the measured value, and 0.65 to 1.1 for eight in ten. About a quarter of those were measured as diffusivities, which we multiplied by our own heat capacities. For 19 oxide and nitride films the median was 0.8 too, but that range was 0.5 to 1.6, and it predicted the changes between one laboratory's films no better than assuming none. In–Zn and In–Ga–Zn oxides read 0.45 to 0.75, and no oxide of Hf or Zr could be checked. Other temperatures are nearly unchecked, and the cold values can be much lower still, as Si₃N₄'s was at 100 K.", "at_300_k_w_per_m_k": 1.19, "along_x_y_and_z_at_300_k_w_per_m_k": [1.19, 1.2, 1.17], "by_temperature_w_per_m_k": {"100 K": 0.499, "150 K": 0.762, "200 K": 0.951, "250 K": 1.09, "300 K": 1.19, "400 K": 1.32, "500 K": 1.4, "600 K": 1.45}}, "dielectric_response": {"method": "Perturbation theory in r²SCAN+rVV10 by our DFT code, on a shifted 2×2×2 mesh, with the ions' part from the harmonic modes at Γ. One soft mode can dominate that part in a cell.", "known_error": "These weren't themselves checked against measurements. In 356 oxide cells both constants were a median 2% above those of a method in VASP, whose static constant erred by about 25% against measured oxides. That one was 1.6 to 1.8 times too high for five of nine films with much La or Zr, and only 0.4 to 0.6 of the four highest measured constants, those of Nb₂O₅, SrTa₂O₆, LaLuO₃ and a bismuth borate.", "electronic_dielectric_constant": 3.49, "static_dielectric_constant": 10.7, "mean_born_charges_e": {"Mg": 2.09, "N": -2.29, "O": -1.97, "Si": 3.05}}, "run_times": ["r²SCAN+rVV10 relaxation, perturbation theory with a field and Allen–Feldman sums in our DFT code (103 atoms): 435 s on 16 vCPUs (AMD EPYC)."]}